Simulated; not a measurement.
{"formula": "C20H26FNO2", "space_group": "P1", "property": "spin–orbit splittings at the band edges", "method": {"name": "r²SCAN with spin–orbit coupling", "program": "dft", "known_error": "In our tests on 11 semiconductors with no atom heavier than tellurium, r²SCAN's split-off energies were typically 5% under the measured ones (in Carrier and Wei, arXiv:cond-mat/0403409), while its gaps are usually too narrow, and its spin splittings have had only one test against measurement (Sakano et al., arXiv:1205.3005)."}, "notes": ["The bands, and so the gap, were made self-consistent with spin–orbit coupling, with no atom moved.", "Coordinates of k are in the reciprocal axes of the conventional cell.", "The remaining notes are on the crystal's structure and ground state.", "In a crystal of molecules, the gap in r²SCAN+rVV10 was typically 35 to 45% narrower than by G₀W₀ in our tests."], "values": {"r²SCAN_gap_without_the_coupling_eV": 4.4, "r²SCAN_gap_with_the_coupling_eV": 4.4, "valence_top_at": "near k = (0.42, −0.17, 0)", "conduction_bottom_at": "zone-boundary point k = (0.5, −0.5, 0)", "valence_spin_splitting_meV": 0, "conduction_spin_splitting_meV": 0, "conduction_spin_splitting_coefficient_α_eV_Å": "under 0.05"}, "structure": {"cell": {"a": 6.221, "b": 8.515, "c": 9.247, "alpha": 111.9, "beta": 103.56, "gamma": 96.55}, "sites": [["C", "1a", 0, 0, 0], ["C", "1a", 0.0094, 0.4787, 0.9055], ["C", "1a", 0.0003, 0.044, 0.2839], ["C", "1a", 0.0508, 0.2928, 0.8679], ["C", "1a", 0.2824, 0.807, 0.5277], ["C", "1a", 0.4408, 0.41, 0.2796], ["C", "1a", 0.4894, 0.4005, 0.555], ["C", "1a", 0.5105, 0.9368, 0.6158], ["C", "1a", 0.5091, 0.9635, 0.899], ["C", "1a", 0.5851, 0.4331, 0.4439], ["C", "1a", 0.6226, 0.4208, 0.707], ["C", "1a", 0.6513, 0.92, 0.4982], ["C", "1a", 0.6345, 0.9144, 0.7697], ["C", "1a", 0.6323, 0.9523, 0.0569], ["C", "1a", 0.8207, 0.4903, 0.4906], ["C", "1a", 0.857, 0.4745, 0.7494], ["C", "1a", 0.8814, 0.0122, 0.8428], ["C", "1a", 0.8763, 0.059, 0.1286], ["C", "1a", 0.9123, 0.5345, 0.0415], ["C", "1a", 0.9563, 0.5104, 0.6416], ["H", "1a", 0.0093, 0.8639, 0.9699], ["H", "1a", -0.0309, 0.9086, 0.267], ["H", "1a", 0.1386, 0.5546, 0.6763], ["H", "1a", 0.1836, 0.0915, 0.3174], ["H", "1a", 0.1749, 0.0751, 0.047], ["H", "1a", 0.2001, 0.815, 0.4137], ["H", "1a", 0.1654, 0.8293, 0.6009], ["H", "1a", 0.2612, 0.3678, 0.2637], ["H", "1a", 0.3053, 0.6742, 0.498], ["H", "1a", 0.307, 0.3578, 0.5224], ["H", "1a", 0.3395, 0.879, 0.8483], ["H", "1a", 0.4875, 0.3141, 0.1816], ["H", "1a", 0.4774, 0.0677, 0.6563], ["H", "1a", 0.4659, 0.5306, 0.2631], ["H", "1a", 0.485, 0.0955, 0.9245], ["H", "1a", 0.5425, 0.3934, 0.7899], ["H", "1a", 0.5516, 0.924, 0.3859], ["H", "1a", 0.5395, 0.9958, 0.1466], ["H", "1a", 0.6421, 0.7768, 0.7326], ["H", "1a", 0.707, 0.7973, 0.464], ["H", "1a", 0.6354, 0.8167, 0.0342], ["H", "1a", 0.8026, 0.025, 0.5498], ["H", "1a", 0.8978, 0.5202, 0.4074], ["H", "1a", 0.8717, 0.1958, 0.1571], ["H", "1a", 0.9424, 0.1177, 0.3866], ["H", "1a", 0.9758, 0.9721, 0.7547], ["O", "1a", 0.2112, 0.2499, 0.8251], ["O", "1a", 0.8814, 0.1974, 0.8816], ["N", "1a", 0.8381, 0.5785, 0.1496], ["F", "1a", 0.218, 0.5895, 0.9534]], "relaxed_in": "r²SCAN+rVV10", "starting_structure": "a measured one from the Crystallography Open Database"}, "ground_state": {"method": "r²SCAN+rVV10", "program": "dft", "energy_above_hull_meV_per_atom": 165, "magnetic_order": "none"}, "notes_on_the_results": {"notes": ["Without the coupling, neither edge is a threefold level that lies clear of the other bands, so no split-off energy is given.", "Spins at the valence edge: the band's two branches lie within 1 meV of each other. The edge lies 0.178 Å⁻¹ from the zone-boundary point k = (0.5, 0, 0), where time reversal makes them meet, and 2.1 meV higher than the band there. That is more than the splitting, so the edge has been moved by something else, and no linear coefficient describes it.", "Spins at the conduction edge: the band's two branches lie within 1 meV of each other. Near the zone-boundary point k = (0.5, −0.5, 0) they have no splitting that is linear in k, or one with a coefficient under 0.05 eV Å.", "The remaining notes are on the crystal's structure and ground state.", "Its volume ends 8% smaller than in the measured structure from which it began. The calculation leaves out thermal and zero-point expansion."]}, "run_times": {"this_property": ["r²SCAN single point, 2 runs (50 atoms): 11 s (36 k-points) and 25 s (96 k-points) on 16 vCPUs (AMD EPYC).", "r²SCAN single point with band energies, 3 runs (50 atoms, 36 k-points): from 16 s (bands at 15 k-points) to 30 s (bands at 146 k-points) on 16 vCPUs (AMD EPYC), summing to 72 s.", "r²SCAN+SOC single point with band energies (50 atoms, 36 k-points, with a search for the band edges over many further k-points): 2.5 min on 16 vCPUs (AMD EPYC).", "Together these used 68 vCPU-minutes."]}}